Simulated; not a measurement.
{"formula": "RbAgFe2Cl8", "space_group": "C2/m", "property": "magnetic ordering temperature, exchange couplings and magnons", "method": {"name": "r²SCAN+U+rVV10 (U = 2.5 eV on Fe) fit to collinear orders' energies, with a classical Monte Carlo", "program": "The DFT code and UppASD 6.0.2", "known_error": "On oxides and fluorides with a U it was mostly too low, and came within a quarter of the measured ordering temperature for 7 of 9 in our first test but only 1 of 11 in a second, where it gave 0.1 to 2 times the measured one, and it was far too high for a ferromagnetic iodide."}, "notes": ["These values belong to the calculated collinear order, which may well not be the real one, and another order would have others.", "The couplings are from the energies of collinear orders, with the relaxed crystal held. 19 runs were made, in cells of up to 24 atoms. The k-meshes have 15 to 30 points.", "The model leaves out anisotropy, which can hold a collinear order against a small gain.", "The Curie–Weiss temperature is much rougher than an ordering temperature, and can have the wrong sign where couplings compete.", "A coupling's neighbours are the number of such pairs that an atom of its first site has, on average.", "With the same couplings, quantum spins S would have mean-field and Curie–Weiss temperatures (S + 1)/S times as large as these classical ones.", "With a U the couplings and magnons may still be too strong. Classical spins order too low, which can hide that in the temperature.", "The remaining notes are on the crystal's structure and ground state.", "In our tests on five chlorides and bromides, the gap in r²SCAN with a U was up to 1.5 eV too narrow.", "r²SCAN+U+rVV10 can choose the wrong magnetic order, or give one to a crystal that really has none."], "caution": "Some of these results are doubtful; see the notes after them.", "values": {"neel_temperature_K": null, "mean_field_temperature_K": null, "curie_weiss_temperature_K": -31, "model_keeps_the_order": false, "magnon_bandwidth_meV": null, "mean_spins_with_what_they_induce_μB": {"Fe": 5.0}, "chief_couplings": [{"pair": "Fe–Fe", "distance_Å": 4.78, "neighbours": 1, "spins": "parallel", "J_meV": -0.94}, {"pair": "Fe–Fe", "distance_Å": 5.3, "neighbours": 1, "spins": "parallel", "J_meV": 0.35}, {"pair": "Fe–Fe", "distance_Å": 5.89, "neighbours": 2, "spins": "half opposed", "J_meV": -0.93}, {"pair": "Fe–Fe", "distance_Å": 6.25, "neighbours": 4, "spins": "half opposed", "J_meV": -0.48}, {"pair": "Fe–Fe", "distance_Å": 7.3, "neighbours": 2, "spins": "opposed", "J_meV": -1.1}, {"pair": "Fe–Fe", "distance_Å": 7.55, "neighbours": 2, "spins": "half opposed", "J_meV": -0.13}, {"pair": "Fe–Fe", "distance_Å": 8.46, "neighbours": 1, "spins": "opposed", "J_meV": -1.04}, {"pair": "Fe–Fe", "distance_Å": 9.02, "neighbours": 2, "spins": "opposed", "J_meV": -0.04}]}, "structure": {"cell": {"a": 10.159, "b": 7.299, "c": 9.311, "beta": 100.45}, "sites": [["Rb", "2a", 0, 0, 0], ["Ag", "2c", 0, 0, 0.5], ["Fe", "4i", 0.4038, 0, 0.716], ["Cl", "4i", 0.2603, 0, 0.5082], ["Cl", "4i", 0.3184, 0, 0.9175], ["Cl", "8j", 0.0345, 0.255, 0.7189]], "relaxed_in": "r²SCAN+U+rVV10 (U = 2.5 eV on Fe)", "starting_structure": "a calculated one from the Alexandria database"}, "ground_state": {"method": "r²SCAN+U+rVV10", "program": "dft", "energy_above_hull_meV_per_atom": 24, "magnetic_order": "antiferromagnetic"}, "notes_on_the_results": {"notes": ["They are fitted to E = −Σ J e·e over pairs of unit vectors, so a positive J favours parallel spins. There are 9 couplings, out to 9.3 Å, which take in those of longer bonds. Of the couplings, 1 is too small to tell from none, and taken as none. The fit has no separate term for 2 bonds within that reach, the shortest at 8.72 Å, so their couplings are either missing or taken in by others. The fit misses the energies by 0.04 meV per spin, where those energies span 5.4 meV per spin. With only 7 of the couplings it misses by 0.06, so the others may be standing in for something else, and the results are rough.", "All of one atom's couplings add up to: Fe +2.74 meV. In such a sum each counts as positive where it favours this order. In the model, parallel spins lie 5.3 meV per spin above this order, with the structure held.", "Cooled in UppASD, the model ends in a spiral or canted state, 0.94 meV per spin below this order. That gain is 40.6% of the cooled state's energy. In that state the Fe–Fe pairs at 4.78 Å that are parallel in this order have a mean cosine of −1.00, and the Fe–Fe pairs at 6.25 Å that are opposed in this order have a mean cosine of 0.00.", "In a classical Monte Carlo (UppASD) the cooled state orders at 11 K, against 18 K in mean field. Since that state isn't the collinear order that was calculated, neither of its temperatures is given as a value."]}, "run_times": {"this_property": ["r²SCAN+U+rVV10 single point, 17 runs (24 atoms, spin-polarised): from 6 s to 25 s (both of those: 15 k-points) on 16 vCPUs, summing to 5.1 min.", "r²SCAN+U+rVV10 single point, 2 runs (12 atoms, 30 k-points, spin-polarised): 13 to 18 s each on 4 vCPUs (Intel Xeon).", "UppASD, classical Heisenberg Monte Carlo temperature scan with the model's ground state (4 spins and 30 couplings per cell, supercells of some thousands of spins): 35 s on 16 vCPUs (Intel Xeon).", "Together these used 92 vCPU-minutes."]}}